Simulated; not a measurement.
{"formula": "Li2BaGeTe3S", "space_group": "Cm", "property": "relaxed structure and formation energy", "method": {"name": "r²SCAN+rVV10", "program": "dft"}, "notes": ["A learned potential took the relaxation's first steps, and DFT finished it. No distortion of lower symmetry was looked for, except any that an order of spins or orbitals brings, so the crystal may be unstable against one.", "The values with spin–orbit coupling rest on a further run, with no atom moved. All the others leave it out.", "The hull is built from a list of measured and predicted phases of these elements, in the same method. Most of those were relaxed by a learned potential and then loosely by DFT, which in a few left the potential's cell as it was.", "A label such as Te1 counts that element's sites, in the structure's order.", "The formation energy is relative to bcc Li, bcc Ba, diamond Ge, trigonal Te and orthorhombic S₈.", "Our list of phases has no other structure of this formula, so none was compared.", "Without spin–orbit coupling, a narrow gap in r²SCAN+rVV10 of a compound of Sb, Te, Hg or Tl can be too wide as well as too narrow."], "structure": {"cell": {"a": 8.782, "b": 10.533, "c": 6.623, "beta": 129.85}, "sites": [["Li", "4b", 0, 0.2271, 0], ["Ba", "2a", 0.4637, 0, 0.489], ["Ge", "2a", 0.9893, 0, 0.5467], ["Te", "2a", 0.6231, 0, 0.1242], ["Te", "4b", 0.1442, 0.2003, 0.5183], ["S", "2a", 0.0156, 0, 0.9044]], "relaxed_in": "r²SCAN+rVV10", "before_relaxation": {"source": "a calculated one from the Open Quantum Materials Database", "space_group": "Cm", "cell": {"a": 8.922, "b": 10.55, "c": 6.701, "beta": 130.12}, "sites": [["Li", "4b", 0, 0.226, 0], ["Ba", "2a", 0.4675, 0, 0.4865], ["Ge", "2a", 0.993, 0, 0.5462], ["Te", "2a", 0.6259, 0, 0.1231], ["Te", "4b", 0.1501, 0.2002, 0.5172], ["S", "2a", 0.0198, 0, 0.9045]]}}, "values": {"formation_energy_eV_per_atom": -1.106, "energy_above_hull_meV_per_atom": 38, "cohesive_energy_eV_per_atom": 3.62, "band_gap_eV": 0.75, "gap_is_direct": true, "least_direct_gap_eV": 0.75, "density_g_per_cm3": 4.51, "volume_Å3_per_atom": 29.39, "magnetic_order": "none", "formation_energy_with_spin_orbit_eV_per_atom": -1.103, "band_gap_with_spin_orbit_eV": 0.76, "least_direct_gap_with_spin_orbit_eV": 0.76, "dimensions_of_bonding": 3, "is_polar": true, "nearest_neighbours_Å": {"Ge–S": 2.23, "Li–S": 2.5, "Ge–Te": 2.58, "Ba–S": 3.31}, "neighbours": {"Li": "1 S at 2.50 Å and 3 Te (1 at 2.78, 1 at 2.81 and 1 at 3.00 Å) [LiSTe₃, with angles of 88 to 157°]", "Ba": "2 S at 3.31 and 3.74 Å and 6 Te (4 at 3.48 and 2 at 3.61 Å) [BaS₂Te₆ triangular dodecahedron]", "Ge": "1 S at 2.23 Å and 3 Te at 2.58 Å [GeSTe₃ tetrahedron, angles 106 to 112°]", "Te1": "1 Ge at 2.58 Å, 2 Li at 3.00 Å and 2 Ba at 3.48 Å", "Te2": "1 Ge at 2.58 Å, 2 Li at 2.78 and 2.81 Å and 2 Ba at 3.48 and 3.61 Å", "S": "1 Ge at 2.23 Å, 2 Li at 2.50 Å and 2 Ba at 3.31 and 3.74 Å"}, "shortest_distances_of_other_pairs_Å": {"Li–Ge": 3.79, "Li–Ba": 3.99}, "lowest_mixture_of_other_formulas": [{"formula": "Ba2Ge2Te5", "space_group": "Pna2_1", "share_of_atoms": 0.562, "formation_energy_eV_per_atom": -1.027, "structure_is_from": "the Materials Project"}, {"formula": "Li2S", "space_group": "Fm-3m", "share_of_atoms": 0.375, "formation_energy_eV_per_atom": -1.511, "structure_is_from": "the Materials Project"}, {"formula": "Te", "share_of_atoms": 0.062}], "energy_above_that_mixture_meV_per_atom": 38}, "notes_on_the_results": {"notes": ["Through its 3 Te and 1 S, Li shares edges with 4 Ba, and corners with 4 Li (Li–S/Te–Li 132 to 147°) and 4 Ge. Through its 6 Te and 2 S, Ba shares edges with 8 Li and 2 Ge, and corners with 8 Ba and 4 Ge. Through its 3 Te and 1 S, Ge shares edges with 2 Ba, and corners with 8 Li and 4 Ba.", "No moments survive from a start with parallel spins.", "The band gap is direct, at the zone-boundary point k = (1, 0, −0.5). Here k is in the reciprocal axes of the conventional cell."], "on_the_method": {"known_error": "On compounds with a large volume per atom in our tests, it missed measured formation enthalpies by 0.06 eV per atom and volumes by 1.7% on average. Its competing phases and elements may have used any of our builds. Put on one zero, their energies agreed within 0.13 meV per atom in nine of ten, but about one magnetic run in fifty ended in another state."}}, "run_times": {"relaxation_and_ground_state": ["The learned potential PET-MAD, first guess at the structure, which DFT may not use (8 atoms): 11 s on 4 vCPUs (AMD EPYC).", "r²SCAN+rVV10 single point, 3 runs (8 atoms): from 17 s (60 k-points) to 27 s (168 k-points) on 4 vCPUs (Intel Xeon), summing to 67 s.", "r²SCAN+rVV10 relaxation (8 atoms, 48 k-points, 6 steps): 17 s on 16 vCPUs (Intel Xeon).", "r²SCAN+rVV10 single point with band energies (8 atoms, 105 k-points, bands at 157 k-points): 12 s on 16 vCPUs (Intel Xeon).", "r²SCAN+rVV10 single point with band energies (8 atoms, 105 k-points, bands at 5 k-points): 22 s on 4 vCPUs (Intel Xeon).", "r²SCAN+rVV10+SOC single point with band energies (8 atoms, 60 k-points, bands at 11 k-points): 19 s on 16 vCPUs (Intel Xeon).", "Together these used 19 vCPU-minutes."]}}